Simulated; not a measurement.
{"formula": "Y4InAlO", "space_group": "Cmcm", "property": "electric field gradients and quadrupole couplings", "method": {"name": "r²SCAN", "program": "dft", "known_error": "In our tests on 74 crystals, 83 quadrupole couplings of various elements lay typically 10% from the measured ones, and within 25% four times in five, though small ones can be far off."}, "notes": ["The gradients are for atoms at rest. Vzz is the tensor's principal value of largest size. A coupling is the size of eQVzz/h, for the isotope's tabulated quadrupole moment Q (Stone, IAEA, INDC(NDS)-0833, 2021). A site's number counts its element's sites in the structure's order.", "Spin–orbit coupling is left out, which can move the gradients at and beside In. In our tests it moved some heavy elements' by next to nothing, and Bi's in Bi₂Se₃ by over half."], "caution": "Some of these results are doubtful; see the notes after them.", "structure": {"cell": {"a": 6.514, "b": 16.293, "c": 6.514}, "sites": [["Y", "4c", 0, 0.0771, 0.25], ["Y", "4c", 0, 0.4167, 0.25], ["Y", "8d", 0.25, 0.25, 0], ["In", "4c", 0, 0.6108, 0.25], ["Al", "4c", 0, 0.8848, 0.25], ["O", "4c", 0, 0.2552, 0.25]], "relaxed_in": "r²SCAN", "starting_structure": "a calculated one from the Alexandria database"}, "values": {"sites": {"Y1": {"Vzz_1e21_V_per_m2": 3.57, "asymmetry": 0.31}, "Y2": {"Vzz_1e21_V_per_m2": -0.87, "asymmetry": 0.59}, "Y3": {"Vzz_1e21_V_per_m2": -5.65, "asymmetry": 0.67}, "In": {"Vzz_1e21_V_per_m2": -2.92, "asymmetry": 0.24, "isotope": "115In", "quadrupole_coupling_size_MHz": 54.5, "highest_NQR_line_MHz": 9.05}, "Al": {"Vzz_1e21_V_per_m2": -0.74, "asymmetry": 0.22, "Vzz_axis": "along b (towards a neighbouring Y)", "isotope": "27Al", "quadrupole_coupling_size_MHz": 2.63, "highest_NQR_line_MHz": 0.783}, "O": {"Vzz_1e21_V_per_m2": 4.08, "asymmetry": 0.0, "isotope": "17O", "quadrupole_coupling_size_MHz": 2.53, "highest_NQR_line_MHz": 0.758}}}, "ground_state": {"method": "r²SCAN", "program": "dft", "energy_above_hull_meV_per_atom": 75, "magnetic_order": "none"}, "notes_on_the_results": {"notes": ["By Löwdin's projections, Al's p orbital along the axis of Vzz holds 0.96 electrons, and the two across it 0.91 each on average. These counts move charge from anions to cations, so they compare only between sites with like neighbours, and to about 0.03 electron. In our tests an imbalance of under 0.2 electron followed the gradient poorly.", "At Y1, Y2, Y3, In and O, a coarser mesh of k-points may change the gradient by up to a quarter, or by 0.04 × 10²¹ V/m² where it is small."]}, "run_times": {"this_property": ["r²SCAN single point with electric field gradients, 2 runs (14 atoms): 9 s (270 k-points) and 17 s (560 k-points) on 16 vCPUs (AMD EPYC).", "r²SCAN single point (14 atoms, 270 k-points): 18 s on 16 vCPUs (Intel Xeon).", "Together these used 12 vCPU-minutes."]}}